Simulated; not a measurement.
{"formula": "Ba3Sr7", "space_group": "Amm2", "property": "electric field gradients and quadrupole couplings", "method": {"name": "r²SCAN", "program": "dft", "known_error": "In our tests on 74 crystals, 83 quadrupole couplings of various elements lay typically 10% from the measured ones, and within 25% four times in five, though small ones can be far off."}, "notes": ["The gradients are for atoms at rest. Vzz is the tensor's principal value of largest size. A coupling is the size of eQVzz/h, for the isotope's tabulated quadrupole moment Q (Stone, IAEA, INDC(NDS)-0833, 2021). A site's number counts its element's sites in the structure's order."], "caution": "Some of these results are doubtful; see the notes after them.", "structure": {"cell": {"a": 7.117, "b": 4.39, "c": 38.028}, "sites": [["Ba", "2a", 0, 0, 0], ["Ba", "2a", 0, 0, 0.3966], ["Ba", "2b", 0.5, 0, 0.1315], ["Sr", "2a", 0, 0, 0.1988], ["Sr", "2a", 0, 0, 0.5994], ["Sr", "2a", 0, 0, 0.7963], ["Sr", "2b", 0.5, 0, 0.3306], ["Sr", "2b", 0.5, 0, 0.5315], ["Sr", "2b", 0.5, 0, 0.7325], ["Sr", "2b", 0.5, 0, 0.9318]], "relaxed_in": "r²SCAN", "starting_structure": "a calculated one from the Alexandria database"}, "values": {"sites": {"Ba1": {"Vzz_1e21_V_per_m2": 2.84, "asymmetry": 0.04, "Vzz_axis": "along b", "isotope": "137Ba", "quadrupole_coupling_size_MHz": 16.2, "highest_NQR_line_MHz": 8.11}, "Ba2": {"Vzz_1e21_V_per_m2": 2.05, "asymmetry": 0.43, "Vzz_axis": "along b", "isotope": "137Ba", "quadrupole_coupling_size_MHz": 11.7, "highest_NQR_line_MHz": 6.02}, "Ba3": {"Vzz_1e21_V_per_m2": 2.43, "asymmetry": 0.38, "Vzz_axis": "along b", "isotope": "137Ba", "quadrupole_coupling_size_MHz": 13.8, "highest_NQR_line_MHz": 7.08}, "Sr1": {"Vzz_1e21_V_per_m2": 0.63, "asymmetry": 0.24, "isotope": "87Sr", "quadrupole_coupling_size_MHz": 4.64, "highest_NQR_line_MHz": 0.77}, "Sr2": {"Vzz_1e21_V_per_m2": 0.51, "asymmetry": 0.44, "isotope": "87Sr", "quadrupole_coupling_size_MHz": 3.76, "highest_NQR_line_MHz": 0.616}, "Sr3": {"Vzz_1e21_V_per_m2": 1.52, "asymmetry": 0.72, "isotope": "87Sr", "quadrupole_coupling_size_MHz": 11.2, "highest_NQR_line_MHz": 1.78}, "Sr4": {"Vzz_1e21_V_per_m2": 0.67, "asymmetry": 0.44, "isotope": "87Sr", "quadrupole_coupling_size_MHz": 4.93, "highest_NQR_line_MHz": 0.808}, "Sr5": {"Vzz_1e21_V_per_m2": 0.86, "asymmetry": 0.1, "isotope": "87Sr", "quadrupole_coupling_size_MHz": 6.31, "highest_NQR_line_MHz": 1.05}, "Sr6": {"Vzz_1e21_V_per_m2": -1.12, "asymmetry": 0.95, "isotope": "87Sr", "quadrupole_coupling_size_MHz": 8.22, "highest_NQR_line_MHz": 1.26}, "Sr7": {"Vzz_1e21_V_per_m2": 0.3, "asymmetry": 0.47, "isotope": "87Sr", "quadrupole_coupling_size_MHz": 2.2, "highest_NQR_line_MHz": 0.359}}}, "ground_state": {"method": "r²SCAN", "program": "dft", "energy_above_hull_meV_per_atom": 0, "magnetic_order": "none", "kind_of_order_is_decided_in_this_method": false}, "notes_on_the_results": {"notes": ["At Sr1, Sr2, Sr3, Sr4, Sr5, Sr6 and Sr7, a coarser mesh of k-points may change the gradient by up to a quarter, or by 0.04 × 10²¹ V/m² where it is small.", "Where the asymmetry is near 1, Vzz's sign and axis say little.", "The remaining notes are on the crystal's structure and ground state.", "The crystal's relaxation moved far from the starting structure.", "No moments are counted, by the atomic spheres and the net moment, but the run that gives the ground state's energy is spin-polarised, which the real crystal may not be. Its spin density's absolute value adds up to 0.65 μB per atom. Other results here may be for a state without spin. A rougher run with a net moment of 1 μB held in the primitive cell lay 24 meV per atom lower, so a state with moments probably lies lower."]}, "run_times": {"this_property": ["r²SCAN single point with electric field gradients, 2 runs (10 atoms): 24 s (405 k-points) and 43 s (800 k-points) on 16 vCPUs (AMD EPYC)."]}}